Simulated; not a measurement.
{"formula": "Cs2MnInCl6", "space_group": "R-3m", "property": "effective masses", "method": {"name": "r²SCAN+U+rVV10 without spin–orbit coupling or phonons, as the bare bands' conductivity masses, averaged over each edge's carriers at 300 K", "program": "The DFT code and BoltzTraP2 26.3.1", "known_error": "We have no test on magnets, whose masses depend strongly on the functional and the U."}, "notes": ["A carrier's mass is the harmonic mean over directions.", "The distance to the next band is the least at one k-point, among the states within 0.1 eV of the edge.", "Spin–orbit coupling on its heavy atoms can change the masses markedly.", "The moments are held in their order, which a real crystal may have lost at 300 K. Another order, even of nearly the same energy, can halve or double a heavy mass.", "Values are capped at 50 mₑ. A heavier mass is only rough, and the interpolation's noise can make it far too light.", "These masses can depend strongly on the U, and with the same U two codes differed by a quarter in one of our tests. Real carriers in such a crystal may hop as small polarons, which are left out.", "The remaining notes are on the crystal's structure and ground state.", "In our tests on five chlorides and bromides, the gap in r²SCAN with a U was up to 1.5 eV too narrow.", "r²SCAN+U+rVV10 can choose the wrong magnetic order, or give one to a crystal that really has none."], "caution": "Some of these results are doubtful; see the notes after them.", "values": {"electron_mass_mₑ": 0.46, "electron_masses_by_direction_mₑ": {"in the ab plane": 0.45, "along c": 0.47}, "electron_density_of_states_mass_mₑ": 0.42, "effective_density_of_conduction_states_at_300_K_per_cm3": 6.8e+18, "distance_to_the_next_conduction_band_of_its_spin_eV": 0.12, "hole_mass_mₑ": 1.1, "hole_masses_by_direction_mₑ": {"in the ab plane": 0.71, "along c": "over 50"}, "hole_density_of_states_mass_mₑ": 1.8, "effective_density_of_valence_states_at_300_K_per_cm3": 6e+19, "distance_to_the_next_valence_band_of_its_spin_eV": 0.54}, "structure": {"cell": {"a": 7.38, "c": 37.457}, "sites": [["Cs", "6c", 0, 0, 0.1245], ["Cs", "6c", 0, 0, 0.3729], ["Mn", "6c", 0, 0, 0.2483], ["In", "3a", 0, 0, 0], ["In", "3b", 0, 0, 0.5], ["Cl", "18h", 0.1596, 0.8404, 0.7178], ["Cl", "18h", 0.1643, 0.8357, 0.4616]], "relaxed_in": "r²SCAN+U+rVV10 (U = 1.7 eV on Mn)", "starting_structure": "a calculated one from the Alexandria database"}, "ground_state": {"method": "r²SCAN+U+rVV10", "program": "dft", "energy_above_hull_meV_per_atom": 53, "magnetic_order": "antiferromagnetic"}, "notes_on_the_results": {"notes": ["Holes: 0.71 mₑ in the ab plane and 96000 along c, with a harmonic mean of 1.07. Their density-of-states mass, with all bands and valleys, is 1.78 mₑ. At the edge's own wavevector, the next band of its spin lies 0.62 eV lower. Among the states within 0.1 eV of the edge, that vertical distance falls to about 0.54 eV.", "The gap of these bands, 0.36 eV, is well under HSE06's, 0.81, so their edges may be other states than the real ones, or have other shapes.", "The real crystal may be a metal, without these band edges.", "The magnetic cell is twice as large as the crystal's primitive cell. That folds the bands, so the next band can be the same one, brought from another wavevector.", "The remaining notes are on the crystal's structure and ground state.", "The crystal's relaxation began in space group Fm-3m with 10 atoms in the primitive cell, and didn't keep that symmetry.", "Against the structure on which the magnetic orders were first compared, the lowest one's relaxation strains the crystal by up to 3.4% and shifts atoms by up to 0.29 Å."]}, "run_times": {"this_property": ["r²SCAN+U+rVV10 single point with band energies, 5 runs (40 atoms, 128 k-points, spin-polarised): from 49 s (bands at 10 k-points) to 5.8 min (bands at 320 k-points) on 16 vCPUs, summing to 15 min.", "BoltzTraP2, band interpolation and Boltzmann transport (40 atoms, 6 bands, 148 irreducible k-points): 4 s on 4 vCPUs (AMD EPYC).", "Together these used 4.0 vCPU-hours."]}}